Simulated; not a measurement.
{"step": "Me-amd* + N2H4* → HMe-amd* + NH2NH*", "abbreviations": {"HMe-amd": "N,N'-dimethylacetamidine, C4H10N2", "Me-amd": "N,N'-dimethylacetamidinate, C4H9N2"}, "face": "Ir(111)", "about": "Part of a network of reactions for the thermal atomic layer deposition of Ir on itself. The slab was cut from the crystal at rev-vdW-DF2's lattice (a = 3.859 Å), and is 11.1 Å thick, with its lowest 67% of atoms held. In rev-vdW-DF2's tests of this slab with Cl, CO and an adatom, a finer k-mesh than the energies' moved an energy of adsorption by up to 0.02 eV (1.0%), a wider cell (where the site was the same) by 0.05 eV (2.3%), and more held layers by 0.06 eV (2.9%), where the percentages are of those energies' mean size.", "method": "Plane-wave PAW DFT in our DFT code. rev-vdW-DF2 made the structures and vibrations, from starts that learned potentials proposed, and r²SCAN+rVV10, optB88-vdW and RPBE are single points on those structures. optB88-vdW is close kin to rev-vdW-DF2, so their agreement shows little, and RPBE has no dispersion, so it binds large fragments too weakly. A star marks what is adsorbed. Each fragment is alone in its cell on a clean face, where a film that grows is crowded and rough. Energies are electronic, with no zero-point energy unless they say so. The slab is Ir96, with its lowest 64 atoms held, in a cell of 1.03 nm² by 30 Å, with a dipole correction. Its k-mesh is 2×2 shifted for structures and 3×3 shifted for energies, which are extrapolated from a Gaussian smearing of 0.2 eV. Each energy had a search for lower electronic states. rev-vdW-DF2's also tested for a magnet, and the other methods have spin only where it found one. Wavenumbers are with the slab held still, so by the reduced mass the stretch of a bond to one of its atoms is too low, by up to about half where that atom is much the lighter. Reactants and products are each at their lowest found, and apart, from runs that aren't among those timed here. Atoms count as bonded within 1.22 times the sum of their covalent radii plus 0.1 Å, and hollows of different stacking aren't told apart.", "search": "The learned potential PET-MAD began 18 scans and 40 guesses with the bonds half made, and refined the lowest, which it also tried at 24 other places. Another learned potential climbed from 32 copies of the lowest tops. DFT tried 3 of the lowest paths, and a lower one may exist. Moves between sites and conformers are taken to be faster than the step. One calculator jumped between all these structures, which is the likely cause of any warning on its trajectory's energy.", "known_errors": ["Against 15 barriers of small molecules on Ru, Rh, Ir and NiAl, derived from measurements (three are those of functionals that match molecular beams, one of them RPBE), the mean absolute error was 0.41 eV (46% of the mean size) in rev-vdW-DF2, 0.50 (55%) in r²SCAN+rVV10, 0.35 (39%) in optB88-vdW and 0.16 (18%) in RPBE. On average rev-vdW-DF2 put the 7 from the gas 0.56 eV (77%) too low, the 5 splittings on the surface 0.29 eV (31%) too low and the 3 recombinations 0.28 eV (22%) too high. In rev-vdW-DF2, 29 differences between them of over 0.2 eV (0.87 on average) were 58% off, and 86% had the right sign. So rev-vdW-DF2 missed our pass mark (0.2 eV and 25%, with differences under 50% off and 85% right in sign). RPBE met it. Trends between faces are barely tested. No measured case had a halogen, a precursor or a large ligand, or was on Mo or a silicide.", "A random 162 steps were searched again on PET-MAD alone, about three times as hard and from another seed. In rev-vdW-DF2 its top was over 0.1 eV lower (about 14% of a typical barrier) in 24, and that much higher in 11. Only 10 of the lower ones were converged saddles that lead to the products, and those were at most 0.5 eV lower.", "As a test of the program alone, VASP made r²SCAN+rVV10 single points on the same structures for 1099 steps of smaller fragments without spin. Its barriers differed from our DFT code's by a mean 0.004 eV (0.6% of their mean size), and by at most 0.03."], "outcome": "The top is a saddle that was converged on DFT's forces, with a negative curvature along its mode. DFT relaxations from its two sides gave the structures before and after it. Those could stop at 0.05 eV/Å, so either may be a shelf and no true minimum.", "top_above_the_reactants_eV": {"rev-vdW-DF2": 0.66, "r²SCAN+rVV10": 0.7, "optB88-vdW": 0.66, "RPBE": 0.82, "range": "0.16 eV, 23% of their mean size (0.04 eV without RPBE)"}, "reaction_energy_eV": {"rev-vdW-DF2": -0.19, "r²SCAN+rVV10": -0.24, "optB88-vdW": -0.09, "RPBE": 0.21, "range": "0.45 eV, 247% of their mean size (0.15 eV without RPBE)", "signs": "differ, but only by RPBE's"}, "rates": {"about": "By transition-state theory, at kT/h over the highest in free energy of the top and the two sides, with no tunnelling, diffusion or count of equivalent paths. Where two fragments meet, a constant is per site, and is to be multiplied by both coverages. The adsorbate's atoms vibrate harmonically on a rigid slab, with imaginary modes and those under 50 cm⁻¹ raised to that, which understates the entropy of what is loosely bound.", "°C": [200, 300, 400], "forward": {"rev-vdW-DF2_zero_point_change_to_the_top_eV": -0.13, "rev-vdW-DF2_prefactor_over_the_top_at_300_°C_per_s": "7.4e+11", "log10_rate_constant_per_s": {"rev-vdW-DF2": [6.2, 7.2, 7.9], "r²SCAN+rVV10": [5.8, 6.8, 7.6], "optB88-vdW": [6.2, 7.2, 7.9], "RPBE": [4.5, 5.8, 6.7], "range": [1.7, 1.4, 1.2], "range_without_RPBE": [0.4, 0.4, 0.3]}}, "backward": {"rev-vdW-DF2_zero_point_change_to_the_top_eV": -0.14, "rev-vdW-DF2_prefactor_over_the_top_at_300_°C_per_s": "7.7e+13", "log10_rate_constant_per_s": {"rev-vdW-DF2": [6.2, 7.6, 8.6], "r²SCAN+rVV10": [5.3, 6.9, 8.0], "optB88-vdW": [7.2, 8.5, 9.3], "RPBE": [8.8, 9.7, 10.4], "range": [3.5, 2.8, 2.4], "range_without_RPBE": [1.9, 1.6, 1.3]}}}, "in_rev-vdW-DF2": {"apart": {"Me-amd*": "N to 1 Ir (×2)", "N2H4*": "N to 1 Ir (×2)", "HMe-amd*": "N to 2 Ir; C to 1 Ir; N to 1 Ir", "NH2NH*": "N to 2 Ir; N to 1 Ir"}, "along_the_path": {"before": {"eV_against_the_top_on_the_structures_mesh": -0.38, "parting_N16–H17_Å": 1.04, "forming_N11–H17_Å": 2.21, "bonded": "N to 1 Ir (×4)"}, "top": {"eV_against_the_top_on_the_structures_mesh": 0.0, "parting_N16–H17_Å": 1.32, "forming_N11–H17_Å": 1.29, "bonded": "N to 1 Ir (×4)"}, "after": {"eV_against_the_top_on_the_structures_mesh": -0.11, "parting_N16–H17_Å": 1.71, "forming_N11–H17_Å": 1.08, "bonded": "N to 1 Ir (×4)"}}, "at_the_top": {"bonds_to_the_slab_Å": {"N5–Ir(s)": [2.09], "N11–Ir(s)": [2.19], "N16–Ir(s)": [2.08], "N19–Ir(s)": [2.17]}, "own_bonds_Å": {"C1–N5": 1.47, "N5–C6": 1.31, "C6–C7": 1.5, "C6–N11": 1.4, "N11–C12": 1.48, "N11–H17": 1.29, "N16–H17": 1.32, "N16–N19": 1.48}, "bader_charge_e": -0.04, "bader_charges_e": {"C1": 0.31, "N5": -1.07, "C6": 0.95, "C7": 0.02, "N11": -1.02, "C12": 0.29, "N16": -0.69, "N19": -0.66}, "work_function_eV": {"clean": 5.75, "with_it": 3.25}, "d_band_centre_of_the_bonded_atoms_when_clean_eV": -2.13, "largest_move_of_a_slab_atom_Å": 0.12, "wavenumbers_cm-1": "1137i 62 91 115 128 146 160 220 231 238 265 274 300 315 369 388 439 461 514 533 560 589 617 753 794 842 954 996 1014 1066 1076 1087 1101 1117 1131 1143 1264 1304 1350 1370 1390 1394 1412 1417 1429 1435 1440 1458 1517 1533 1603 2887 2910 2940 2960 2980 2991 2992 3022 3062 3274 3328 3373", "structure_Å": "C1 0.00 0.00 2.94; H2 0.10 -1.02 2.53; H3 -1.05 0.31 2.79; H4 0.25 -0.02 4.01; N5 0.90 0.88 2.19; C6 1.36 1.95 2.79; C7 0.76 2.45 4.08; H8 0.75 3.55 4.07; H9 -0.27 2.10 4.19; H10 1.34 2.13 4.96; N11 2.45 2.63 2.24; C12 2.96 3.79 3.01; H13 3.13 3.53 4.06; H14 3.91 4.09 2.55; H15 2.27 4.65 2.93; N16 4.19 0.71 2.03; H17 3.40 1.76 2.25; H18 3.87 -0.14 2.51; N19 5.66 0.74 2.11; H20 6.00 -0.05 2.68; H21 5.96 1.64 2.52; Ir(s) 0.95 0.60 0.12; Ir(s) 2.32 2.98 0.08; Ir(s) 3.73 0.56 0.01; Ir(s) 6.41 0.62 0.08"}}, "run_times": ["a search for a fragment's poses with the learned potential PET-MAD (111 atoms): 631 s on 16 vCPUs (AMD EPYC).", "a search for a step's saddles with the learned potential PET-MAD (117 atoms): 2,384 s on 16 vCPUs (AMD EPYC).", "rev-vdW-DF2 search for a saddle and its ends in our DFT code, with the learned potential PET-MAD choosing the steps (117 atoms): 1,147 s on 16 vCPUs (AMD EPYC).", "rev-vdW-DF2 relaxation of a slab in our DFT code (96 atoms): 58 s on 16 vCPUs (AMD EPYC).", "rev-vdW-DF2 single point on a slab in our DFT code, with a search for lower electronic states, 3 runs (96 to 117 atoms): 37 to 470 s each on 16 vCPUs (AMD EPYC).", "r²SCAN+rVV10 single point on a slab in our DFT code, with a search for lower electronic states, 2 runs (96 to 117 atoms): 276 to 362 s each on 16 vCPUs (AMD EPYC).", "optB88-vdW single point on a slab in our DFT code, with a search for lower electronic states, 2 runs (96 to 117 atoms): 70 to 287 s each on 16 vCPUs (AMD EPYC, Intel Xeon).", "RPBE single point on a slab in our DFT code, with a search for lower electronic states, 2 runs (96 to 117 atoms): 52 to 69 s each on 16 vCPUs (AMD EPYC).", "searches for saddles and their ends with a learned potential, and not DFT (117 atoms): 17 s on one shared H100.", "rev-vdW-DF2 force constants of an adsorbate by finite differences in our DFT code, 4 runs (117 atoms): 791 to 2,230 s each on 16 vCPUs (AMD EPYC, Intel Xeon)."]}